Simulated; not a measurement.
{"material": "amorphous Ta₀.₇Si₀.₃O₂.₃₅ on 4H-SiC", "family": "amorphous insulators on GaN and silicon carbide", "design": {"channel": "4H-SiC", "host": "Ta", "guest": "Si", "share": 0.3, "nitrogen": 0}, "what": "one periodic stack of amorphous Ta₀.₇Si₀.₃O₂.₃₅ and 4H-SiC(0001), with two interfaces", "formula": "Ta20C120H24O80Si129", "method": "Quenched from the melt with the learned potential PET-MAD, and partly relaxed in r²SCAN with the channel's inner planes held. The barriers use this stack's line-up, HSE06 edges for the channel, and dielectric-dependent PBE0 edges for the vibrating glass. The channel is two mirrored halves, whose backs are capped with hydrogen and face each other across a gap.", "check_against_measurements": {"summary": "Barriers for holes were compared with 18 photoemission values from three groups, mostly of simple oxides on GaN. A change of insulator within one group's values was 0.63 eV off, against 1.03 eV for predicting no change, but among the metal oxides alone it was hardly better than predicting no change. Barriers for electrons failed the same check (1.6 eV off, no better than no change), and oxynitrides, the interface's own dipole and the other properties are unchecked.", "properties": {"barrier for holes": {"bar": "missed, with an error in a change of 0.63 eV, where 0.5 was allowed and predicting no change gives 1.03", "least_change_taken_as_resolved": "0.65 eV"}}, "failed": {"barrier for electrons": "an error in a change of 1.63 eV, against a bar of 0.50 and 1.60 for predicting no change"}}, "known_limit": "Against 12 measured cases on GaN and SiC, ten of this method's conduction edges were within about 0.8 eV, as often high as low. MgO's was about 3 eV too low, and that of an oxide of Al and Ti 1.5 eV too high. So a change in the barrier for electrons between insulators was no better than predicting none.", "caveats": ["By our own rule, a cell is partly crystallised if its cations' strongest Bragg peak is over half a perfect crystal's. Glassy ones have 0.15 to 0.4 of it, and some lie between.", "The hybrid's gaps of these glasses can miss those of real films by about 2 eV either way. Silica's is 9.9 eV against a measured 8.9 (Afanas'ev and Stesmans, 2000), and MgO's barriers on GaN are 2.3 eV for holes and 0.1 for electrons, against a measured 1.2 and 2.8 (Supardan and colleagues, 2019)."], "quench_ps": 13.8, "partly_crystallised": false, "strongest_bragg_peak_of_the_cations": 0.254, "barriers_ev": {"electrons": 0.451, "holes": 2.599}, "r2scan_gap_at_one_k_point_ev": 2.225, "largest_force_left_ev_angstrom": 0.062, "structure_from_learned_potential": {"lattice_angstrom": [[9.228, 5.328, 0.0], [-9.228, 5.328, 0.0], [0.0, 0.0, 46.187]], "sites_fractional": [["Si", 0.0025, 0.5077, 0.5915], ["Si", 0.1721, 0.8399, 0.5948], ["Si", 0.0083, 0.0014, 0.5952], ["Si", 0.1615, 0.3334, 0.5948], ["Si", 0.336, 0.6731, 0.5943], ["Si", 0.3351, 0.1702, 0.5941], ["Si", 0.5024, 0.5009, 0.5931], ["Si", 0.6661, 0.8349, 0.591], ["Si", 0.501, 0.0017, 0.5933], ["Si", 0.6768, 0.3374, 0.595], ["Si", 0.8317, 0.6697, 0.5931], ["Si", 0.8351, 0.1635, 0.592], ["C", 0.1708, 0.6728, 0.5798], ["C", 0.3357, 0.0046, 0.5796], ["C", 0.1686, 0.1708, 0.5802], ["C", 0.332, 0.5008, 0.5818], ["C", 0.5008, 0.836, 0.5788], ["C", 0.5055, 0.3344, 0.5813], ["C", 0.6659, 0.6679, 0.5784], ["C", 0.8383, 0.9986, 0.5797], ["C", 0.6692, 0.168, 0.5804], ["C", 0.8338, 0.5042, 0.5792], ["C", 0.0027, 0.8341, 0.5807], ["C", 0.9993, 0.3359, 0.5794], ["Si", 0.1677, 0.6684, 0.539], ["Si", 0.3334, 0.0007, 0.5391], ["Si", 0.1668, 0.1673, 0.5393], ["Si", 0.3326, 0.4999, 0.5397], ["Si", 0.4996, 0.8336, 0.5385], ["Si", 0.5012, 0.3331, 0.5396], ["Si", 0.6665, 0.6667, 0.5383], ["Si", 0.8348, 0.9995, 0.5388], ["Si", 0.6668, 0.1671, 0.5392], ["Si", 0.8328, 0.5006, 0.5387], ["Si", 0.0007, 0.8336, 0.5394], ["Si", 0.0001, 0.3337, 0.5387], ["C", 0.1667, 0.5, 0.5253], ["C", 0.3333, 0.8333, 0.5253], ["C", 0.1667, 1.0, 0.5253], ["C", 0.3333, 0.3333, 0.5253], ["C", 0.5, 0.6667, 0.5253], ["C", 0.5, 0.1667, 0.5253], ["C", 0.6667, 0.5, 0.5253], ["C", 0.8333, 0.8333, 0.5253], ["C", 0.6667, 1.0, 0.5253], ["C", 0.8333, 0.3333, 0.5253], ["C", 0.0, 0.6667, 0.5253], ["C", 0.0, 0.1667, 0.5253], ["Si", 0.1667, 0.5, 0.4843], ["Si", 0.3333, 0.8333, 0.4843], ["Si", 0.1667, 1.0, 0.4843], ["Si", 0.3333, 0.3333, 0.4843], ["Si", 0.5, 0.6667, 0.4843], ["Si", 0.5, 0.1667, 0.4843], ["Si", 0.6667, 0.5, 0.4843], ["Si", 0.8333, 0.8333, 0.4843], ["Si", 0.6667, 1.0, 0.4843], ["Si", 0.8333, 0.3333, 0.4843], ["Si", 0.0, 0.6667, 0.4843], ["Si", 0.0, 0.1667, 0.4843], ["C", 0.1667, 0.6667, 0.4706], ["C", 0.3333, 0.0, 0.4706], ["C", 0.1667, 0.1667, 0.4706], ["C", 0.3333, 0.5, 0.4706], ["C", 0.5, 0.8333, 0.4706], ["C", 0.5, 0.3333, 0.4706], ["C", 0.6667, 0.6667, 0.4706], ["C", 0.8333, 0.0, 0.4706], ["C", 0.6667, 0.1667, 0.4706], ["C", 0.8333, 0.5, 0.4706], ["C", 0.0, 0.8333, 0.4706], ["C", 0.0, 0.3333, 0.4706], ["Si", 0.1667, 0.6667, 0.4298], ["Si", 0.3333, 0.0, 0.4298], ["Si", 0.1667, 0.1667, 0.4298], ["Si", 0.3333, 0.5, 0.4298], ["Si", 0.5, 0.8333, 0.4298], ["Si", 0.5, 0.3333, 0.4298], ["Si", 0.6667, 0.6667, 0.4298], ["Si", 0.8333, 0.0, 0.4298], ["Si", 0.6667, 0.1667, 0.4298], ["Si", 0.8333, 0.5, 0.4298], ["Si", 0.0, 0.8333, 0.4298], ["Si", 0.0, 0.3333, 0.4298], ["C", 1.0, 0.5, 0.4163], ["C", 0.1667, 0.8333, 0.4163], ["C", 0.0, 0.0, 0.4163], ["C", 0.1667, 0.3333, 0.4163], ["C", 0.3333, 0.6667, 0.4163], ["C", 0.3333, 0.1667, 0.4163], ["C", 0.5, 0.5, 0.4163], ["C", 0.6667, 0.8333, 0.4163], ["C", 0.5, 1.0, 0.4163], ["C", 0.6667, 0.3333, 0.4163], ["C", 0.8333, 0.6667, 0.4163], ["C", 0.8333, 0.1667, 0.4163], ["Si", 1.0, 0.5, 0.3753], ["Si", 0.1667, 0.8333, 0.3753], ["Si", 0.0, 0.0, 0.3753], ["Si", 0.1667, 0.3333, 0.3753], ["Si", 0.3333, 0.6667, 0.3753], ["Si", 0.3333, 0.1667, 0.3753], ["Si", 0.5, 0.5, 0.3753], ["Si", 0.6667, 0.8333, 0.3753], ["Si", 0.5, 1.0, 0.3753], ["Si", 0.6667, 0.3333, 0.3753], ["Si", 0.8333, 0.6667, 0.3753], ["Si", 0.8333, 0.1667, 0.3753], ["C", 0.1667, 0.6667, 0.3616], ["C", 0.3333, 0.0, 0.3616], ["C", 0.1667, 0.1667, 0.3616], ["C", 0.3333, 0.5, 0.3616], ["C", 0.5, 0.8333, 0.3616], ["C", 0.5, 0.3333, 0.3616], ["C", 0.6667, 0.6667, 0.3616], ["C", 0.8333, 0.0, 0.3616], ["C", 0.6667, 0.1667, 0.3616], ["C", 0.8333, 0.5, 0.3616], ["C", 0.0, 0.8333, 0.3616], ["C", 0.0, 0.3333, 0.3616], ["H", 0.1667, 0.6667, 0.3385], ["H", 0.3333, 0.0, 0.3385], ["H", 0.1667, 0.1667, 0.3385], ["H", 0.3333, 0.5, 0.3385], ["H", 0.5, 0.8333, 0.3385], ["H", 0.5, 0.3333, 0.3385], ["H", 0.6667, 0.6667, 0.3385], ["H", 0.8333, 0.0, 0.3385], ["H", 0.6667, 0.1667, 0.3385], ["H", 0.8333, 0.5, 0.3385], ["H", 0.0, 0.8333, 0.3385], ["H", 0.0, 0.3333, 0.3385], ["Si", 0.992, 0.496, 0.9995], ["Si", 0.1646, 0.8355, 0.0002], ["Si", 0.9995, 0.0, 0.0], ["Si", 0.1619, 0.332, 0.9971], ["Si", 0.3287, 0.6674, 0.9981], ["Si", 0.3332, 0.1684, 0.0015], ["Si", 0.4995, 0.5004, 0.9996], ["Si", 0.6648, 0.8446, 0.9983], ["Si", 0.4972, 0.0014, 0.0016], ["Si", 0.6645, 0.3341, 0.0022], ["Si", 0.8333, 0.6686, 0.0018], ["Si", 0.8336, 0.1713, 0.0027], ["C", 0.1623, 0.666, 0.0122], ["C", 0.3312, 0.0009, 0.0144], ["C", 0.1653, 0.1684, 0.0132], ["C", 0.331, 0.5002, 0.0113], ["C", 0.4957, 0.8325, 0.0134], ["C", 0.4982, 0.335, 0.0143], ["C", 0.6649, 0.6725, 0.0121], ["C", 0.8337, 0.0019, 0.0134], ["C", 0.6639, 0.1676, 0.0152], ["C", 0.8305, 0.5012, 0.015], ["C", 0.9987, 0.8342, 0.0142], ["C", 0.002, 0.3365, 0.0142], ["Si", 0.1659, 0.6664, 0.0538], ["Si", 0.3329, 0.0, 0.0549], ["Si", 0.1661, 0.1674, 0.0542], ["Si", 0.3325, 0.4999, 0.0535], ["Si", 0.4991, 0.8325, 0.0543], ["Si", 0.4995, 0.3337, 0.0549], ["Si", 0.666, 0.6682, 0.054], ["Si", 0.8334, 0.9998, 0.0544], ["Si", 0.6661, 0.1668, 0.0553], ["Si", 0.8333, 0.5002, 0.0551], ["Si", 1.0, 0.8335, 0.0548], ["Si", 0.0013, 0.3343, 0.0546], ["C", 0.1667, 0.5, 0.068], ["C", 0.3333, 0.8333, 0.068], ["C", 0.1667, 1.0, 0.068], ["C", 0.3333, 0.3333, 0.068], ["C", 0.5, 0.6667, 0.068], ["C", 0.5, 0.1667, 0.068], ["C", 0.6667, 0.5, 0.068], ["C", 0.8333, 0.8333, 0.068], ["C", 0.6667, 1.0, 0.068], ["C", 0.8333, 0.3333, 0.068], ["C", 0.0, 0.6667, 0.068], ["C", 0.0, 0.1667, 0.068], ["Si", 0.1667, 0.5, 0.109], ["Si", 0.3333, 0.8333, 0.109], ["Si", 0.1667, 1.0, 0.109], ["Si", 0.3333, 0.3333, 0.109], ["Si", 0.5, 0.6667, 0.109], ["Si", 0.5, 0.1667, 0.109], ["Si", 0.6667, 0.5, 0.109], ["Si", 0.8333, 0.8333, 0.109], ["Si", 0.6667, 1.0, 0.109], ["Si", 0.8333, 0.3333, 0.109], ["Si", 0.0, 0.6667, 0.109], ["Si", 0.0, 0.1667, 0.109], ["C", 0.1667, 0.6667, 0.1227], ["C", 0.3333, 0.0, 0.1227], ["C", 0.1667, 0.1667, 0.1227], ["C", 0.3333, 0.5, 0.1227], ["C", 0.5, 0.8333, 0.1227], ["C", 0.5, 0.3333, 0.1227], ["C", 0.6667, 0.6667, 0.1227], ["C", 0.8333, 0.0, 0.1227], ["C", 0.6667, 0.1667, 0.1227], ["C", 0.8333, 0.5, 0.1227], ["C", 0.0, 0.8333, 0.1227], ["C", 0.0, 0.3333, 0.1227], ["Si", 0.1667, 0.6667, 0.1636], ["Si", 0.3333, 0.0, 0.1636], ["Si", 0.1667, 0.1667, 0.1636], ["Si", 0.3333, 0.5, 0.1636], ["Si", 0.5, 0.8333, 0.1636], ["Si", 0.5, 0.3333, 0.1636], ["Si", 0.6667, 0.6667, 0.1636], ["Si", 0.8333, 0.0, 0.1636], ["Si", 0.6667, 0.1667, 0.1636], ["Si", 0.8333, 0.5, 0.1636], ["Si", 0.0, 0.8333, 0.1636], ["Si", 0.0, 0.3333, 0.1636], ["C", 1.0, 0.5, 0.1771], ["C", 0.1667, 0.8333, 0.1771], ["C", 0.0, 0.0, 0.1771], ["C", 0.1667, 0.3333, 0.1771], ["C", 0.3333, 0.6667, 0.1771], ["C", 0.3333, 0.1667, 0.1771], ["C", 0.5, 0.5, 0.1771], ["C", 0.6667, 0.8333, 0.1771], ["C", 0.5, 1.0, 0.1771], ["C", 0.6667, 0.3333, 0.1771], ["C", 0.8333, 0.6667, 0.1771], ["C", 0.8333, 0.1667, 0.1771], ["Si", 1.0, 0.5, 0.2181], ["Si", 0.1667, 0.8333, 0.2181], ["Si", 0.0, 0.0, 0.2181], ["Si", 0.1667, 0.3333, 0.2181], ["Si", 0.3333, 0.6667, 0.2181], ["Si", 0.3333, 0.1667, 0.2181], ["Si", 0.5, 0.5, 0.2181], ["Si", 0.6667, 0.8333, 0.2181], ["Si", 0.5, 1.0, 0.2181], ["Si", 0.6667, 0.3333, 0.2181], ["Si", 0.8333, 0.6667, 0.2181], ["Si", 0.8333, 0.1667, 0.2181], ["C", 0.1667, 0.6667, 0.2317], ["C", 0.3333, 0.0, 0.2317], ["C", 0.1667, 0.1667, 0.2317], ["C", 0.3333, 0.5, 0.2317], ["C", 0.5, 0.8333, 0.2317], ["C", 0.5, 0.3333, 0.2317], ["C", 0.6667, 0.6667, 0.2317], ["C", 0.8333, 0.0, 0.2317], ["C", 0.6667, 0.1667, 0.2317], ["C", 0.8333, 0.5, 0.2317], ["C", 0.0, 0.8333, 0.2317], ["C", 0.0, 0.3333, 0.2317], ["H", 0.1667, 0.6667, 0.2549], ["H", 0.3333, 0.0, 0.2549], ["H", 0.1667, 0.1667, 0.2549], ["H", 0.3333, 0.5, 0.2549], ["H", 0.5, 0.8333, 0.2549], ["H", 0.5, 0.3333, 0.2549], ["H", 0.6667, 0.6667, 0.2549], ["H", 0.8333, 0.0, 0.2549], ["H", 0.6667, 0.1667, 0.2549], ["H", 0.8333, 0.5, 0.2549], ["H", 0.0, 0.8333, 0.2549], ["H", 0.0, 0.3333, 0.2549], ["Ta", 0.1965, 0.0444, 0.6594], ["O", 0.9747, 0.3345, 0.9189], ["O", 0.3198, 0.6707, 0.9625], ["O", 0.2319, 0.881, 0.7827], ["O", 0.149, 0.1474, 0.9176], ["O", 0.3316, 0.1604, 0.9654], ["O", 0.5004, 0.8864, 0.6867], ["Ta", 0.5275, 0.2674, 0.7882], ["O", 0.1292, 0.3197, 0.6303], ["Ta", 0.0267, 0.6595, 0.6999], ["Ta", 0.1811, 0.0207, 0.9428], ["O", 0.828, 0.0879, 0.8135], ["O", 0.7774, 0.0809, 0.7097], ["O", 0.9003, 0.3861, 0.8625], ["O", 0.6759, 0.4237, 0.8099], ["O", 0.6879, 0.0144, 0.7612], ["O", 0.9947, 0.1397, 0.6741], ["O", 0.5181, 0.4902, 0.9642], ["O", 0.9439, 0.9755, 0.7211], ["Ta", 0.5905, 0.9215, 0.7236], ["O", 0.3248, 0.1691, 0.6296], ["O", 0.8088, 0.851, 0.8464], ["O", 0.0367, 0.0064, 0.6301], ["O", 0.3332, 0.001, 0.6735], ["Si", 0.2767, 0.3681, 0.8033], ["O", 0.1075, 0.311, 0.876], ["O", 0.9595, 0.4702, 0.9652], ["Si", 0.5989, 0.9705, 0.9438], ["O", 0.6556, 0.8253, 0.627], ["O", 0.1673, 0.8583, 0.9652], ["O", 0.2128, 0.6335, 0.7629], ["O", 0.0201, 0.4995, 0.7197], ["O", 0.4919, 0.4512, 0.7218], ["O", 0.9983, 0.5204, 0.6264], ["O", 0.4246, 0.8981, 0.7437], ["O", 0.8756, 0.3398, 0.8126], ["O", 0.5632, 0.1312, 0.8042], ["O", 0.3815, 0.2116, 0.7534], ["O", 0.0132, 0.9934, 0.9647], ["Si", 0.866, 0.4325, 0.6491], ["O", 0.5826, 0.8754, 0.8365], ["O", 0.292, 0.4976, 0.7181], ["O", 0.2883, 0.7297, 0.8221], ["O", 0.3111, 0.4998, 0.9172], ["Si", 0.9053, 0.8351, 0.7017], ["O", 0.1438, 0.6824, 0.9129], ["O", 0.3304, 0.6849, 0.8769], ["O", 0.7551, 0.5449, 0.86], ["O", 0.9221, 0.3337, 0.6658], ["Ta", 0.3581, 0.8493, 0.6561], ["Ta", 0.303, 0.2897, 0.7284], ["O", 0.4983, 0.6102, 0.677], ["Ta", 0.6845, 0.5263, 0.9419], ["Ta", 0.7587, 0.187, 0.781], ["O", 0.6629, 0.8815, 0.9632], ["Ta", 0.1107, 0.7988, 0.8845], ["O", 0.2516, 0.3751, 0.7679], ["O", 0.1874, 0.703, 0.6762], ["O", 0.5179, 0.5115, 0.6282], ["O", 0.2383, 0.9596, 0.9092], ["Ta", 0.7387, 0.6942, 0.8739], ["O", 0.6679, 0.3431, 0.9666], ["O", 0.1539, 0.7939, 0.7292], ["Si", 0.7575, 0.9695, 0.8395], ["O", 0.3726, 0.2889, 0.8071], ["O", 0.9683, 0.6452, 0.8046], ["O", 0.256, 0.1826, 0.6936], ["O", 0.7142, 0.3487, 0.6304], ["O", 0.341, 0.6982, 0.6292], ["O", 0.7535, 0.4299, 0.9178], ["O", 0.5477, 0.6351, 0.8639], ["O", 0.4985, 0.0008, 0.9664], ["O", 0.4941, 0.9901, 0.6283], ["Si", 0.2577, 0.8029, 0.7543], ["O", 0.4948, 0.8502, 0.92], ["O", 0.6765, 0.2857, 0.7609], ["O", 0.83, 0.0879, 0.8658], ["O", 0.0443, 0.6527, 0.8542], ["O", 0.673, 0.6455, 0.9138], ["Ta", 0.3153, 0.6791, 0.9205], ["O", 0.8439, 0.1472, 0.6269], ["Ta", 0.8152, 0.3108, 0.9394], ["O", 0.1936, 0.8634, 0.63], ["O", 0.9414, 0.7938, 0.8931], ["O", 0.1201, 0.2993, 0.8192], ["O", 0.682, 0.118, 0.9247], ["O", 0.7728, 0.8018, 0.6805], ["O", 0.5629, 0.7345, 0.7285], ["Ta", 0.4226, 0.6871, 0.8429], ["O", 0.8242, 0.1808, 0.9684], ["O", 0.8659, 0.5381, 0.6737], ["O", 0.3724, 0.5321, 0.8167], ["O", 0.0458, 0.8678, 0.6815], ["O", 0.8799, 0.6951, 0.719], ["Ta", 0.9643, 0.2654, 0.8463], ["O", 0.0814, 0.2499, 0.7251], ["O", 0.8098, 0.672, 0.6285], ["O", 0.1527, 0.3238, 0.9619], ["Si", 0.9775, 0.2367, 0.6489], ["Ta", 0.856, 0.4901, 0.8315], ["Ta", 0.1558, 0.7888, 0.8187], ["O", 0.192, 0.9213, 0.8492], ["Ta", 0.1407, 0.3176, 0.9176], ["O", 0.9481, 0.3084, 0.7639], ["Ta", 0.6567, 0.6825, 0.6494], ["Si", 0.4658, 0.5824, 0.7106], ["O", 0.8304, 0.6591, 0.9657], ["Ta", 0.1187, 0.4439, 0.7452], ["Si", 0.9438, 0.1167, 0.708]]}, "structure_after_r2scan": {"lattice_angstrom": [[9.228, 5.328, 0.0], [-9.228, 5.328, 0.0], [0.0, 0.0, 46.187]], "sites_fractional": [["Si", 0.0019, 0.5053, 0.5915], ["Si", 0.1713, 0.8371, 0.5944], ["Si", 0.0073, 0.9987, 0.5946], ["Si", 0.1608, 0.3309, 0.5946], ["Si", 0.3352, 0.67, 0.5939], ["Si", 0.3351, 0.1681, 0.5938], ["Si", 0.5017, 0.4987, 0.5928], ["Si", 0.666, 0.833, 0.5909], ["Si", 0.5006, 0.9993, 0.5932], ["Si", 0.6769, 0.3356, 0.5948], ["Si", 0.8317, 0.6674, 0.5928], ["Si", 0.8347, 0.1616, 0.5919], ["C", 0.1701, 0.6702, 0.5798], ["C", 0.3354, 0.0025, 0.5797], ["C", 0.1684, 0.169, 0.5802], ["C", 0.3316, 0.4985, 0.5817], ["C", 0.5007, 0.834, 0.5789], ["C", 0.5052, 0.3325, 0.5812], ["C", 0.6658, 0.6663, 0.5784], ["C", 0.8376, 0.9968, 0.5796], ["C", 0.6686, 0.1659, 0.5805], ["C", 0.8338, 0.5024, 0.579], ["C", 0.0022, 0.8319, 0.5804], ["C", 0.9989, 0.3343, 0.5794], ["Si", 0.1675, 0.6679, 0.539], ["Si", 0.3334, 0.0003, 0.5391], ["Si", 0.1667, 0.167, 0.5393], ["Si", 0.3324, 0.4995, 0.5396], ["Si", 0.4996, 0.8332, 0.5386], ["Si", 0.5013, 0.3328, 0.5395], ["Si", 0.6665, 0.6665, 0.5383], ["Si", 0.8346, 0.9991, 0.5387], ["Si", 0.6666, 0.1666, 0.5392], ["Si", 0.8328, 0.5003, 0.5386], ["Si", 0.0005, 0.833, 0.5392], ["Si", 0.9999, 0.3334, 0.5387], ["C", 0.1667, 0.5, 0.5253], ["C", 0.3333, 0.8333, 0.5253], ["C", 0.1667, 1.0, 0.5253], ["C", 0.3333, 0.3333, 0.5253], ["C", 0.5, 0.6667, 0.5253], ["C", 0.5, 0.1667, 0.5253], ["C", 0.6667, 0.5, 0.5253], ["C", 0.8333, 0.8333, 0.5253], ["C", 0.6667, 1.0, 0.5253], ["C", 0.8333, 0.3333, 0.5253], ["C", 0.0, 0.6667, 0.5253], ["C", 0.0, 0.1667, 0.5253], ["Si", 0.1667, 0.5, 0.4843], ["Si", 0.3333, 0.8333, 0.4843], ["Si", 0.1667, 1.0, 0.4843], ["Si", 0.3333, 0.3333, 0.4843], ["Si", 0.5, 0.6667, 0.4843], ["Si", 0.5, 0.1667, 0.4843], ["Si", 0.6667, 0.5, 0.4843], ["Si", 0.8333, 0.8333, 0.4843], ["Si", 0.6667, 1.0, 0.4843], ["Si", 0.8333, 0.3333, 0.4843], ["Si", 0.0, 0.6667, 0.4843], ["Si", 0.0, 0.1667, 0.4843], ["C", 0.1667, 0.6667, 0.4706], ["C", 0.3333, 0.0, 0.4706], ["C", 0.1667, 0.1667, 0.4706], ["C", 0.3333, 0.5, 0.4706], ["C", 0.5, 0.8333, 0.4706], ["C", 0.5, 0.3333, 0.4706], ["C", 0.6667, 0.6667, 0.4706], ["C", 0.8333, 0.0, 0.4706], ["C", 0.6667, 0.1667, 0.4706], ["C", 0.8333, 0.5, 0.4706], ["C", 0.0, 0.8333, 0.4706], ["C", 0.0, 0.3333, 0.4706], ["Si", 0.1667, 0.6667, 0.4298], ["Si", 0.3333, 0.0, 0.4298], ["Si", 0.1667, 0.1667, 0.4298], ["Si", 0.3333, 0.5, 0.4298], ["Si", 0.5, 0.8333, 0.4298], ["Si", 0.5, 0.3333, 0.4298], ["Si", 0.6667, 0.6667, 0.4298], ["Si", 0.8333, 0.0, 0.4298], ["Si", 0.6667, 0.1667, 0.4298], ["Si", 0.8333, 0.5, 0.4298], ["Si", 0.0, 0.8333, 0.4298], ["Si", 0.0, 0.3333, 0.4298], ["C", 1.0, 0.5, 0.4163], ["C", 0.1667, 0.8333, 0.4163], ["C", 0.0, 0.0, 0.4163], ["C", 0.1667, 0.3333, 0.4163], ["C", 0.3333, 0.6667, 0.4163], ["C", 0.3333, 0.1667, 0.4163], ["C", 0.5, 0.5, 0.4163], ["C", 0.6667, 0.8333, 0.4163], ["C", 0.5, 1.0, 0.4163], ["C", 0.6667, 0.3333, 0.4163], ["C", 0.8333, 0.6667, 0.4163], ["C", 0.8333, 0.1667, 0.4163], ["Si", 1.0, 0.5, 0.3753], ["Si", 0.1667, 0.8333, 0.3753], ["Si", 0.0, 0.0, 0.3753], ["Si", 0.1667, 0.3333, 0.3753], ["Si", 0.3333, 0.6667, 0.3753], ["Si", 0.3333, 0.1667, 0.3753], ["Si", 0.5, 0.5, 0.3753], ["Si", 0.6667, 0.8333, 0.3753], ["Si", 0.5, 1.0, 0.3753], ["Si", 0.6667, 0.3333, 0.3753], ["Si", 0.8333, 0.6667, 0.3753], ["Si", 0.8333, 0.1667, 0.3753], ["C", 0.1667, 0.6667, 0.3616], ["C", 0.3333, 0.0, 0.3616], ["C", 0.1667, 0.1667, 0.3616], ["C", 0.3333, 0.5, 0.3616], ["C", 0.5, 0.8333, 0.3616], ["C", 0.5, 0.3333, 0.3616], ["C", 0.6667, 0.6667, 0.3616], ["C", 0.8333, 0.0, 0.3616], ["C", 0.6667, 0.1667, 0.3616], ["C", 0.8333, 0.5, 0.3616], ["C", 0.0, 0.8333, 0.3616], ["C", 0.0, 0.3333, 0.3616], ["H", 0.1667, 0.6667, 0.3385], ["H", 0.3333, 0.0, 0.3385], ["H", 0.1667, 0.1667, 0.3385], ["H", 0.3333, 0.5, 0.3385], ["H", 0.5, 0.8333, 0.3385], ["H", 0.5, 0.3333, 0.3385], ["H", 0.6667, 0.6667, 0.3385], ["H", 0.8333, 0.0, 0.3385], ["H", 0.6667, 0.1667, 0.3385], ["H", 0.8333, 0.5, 0.3385], ["H", 0.0, 0.8333, 0.3385], ["H", 0.0, 0.3333, 0.3385], ["Si", 0.993, 0.494, 0.9995], ["Si", 0.1641, 0.8321, 0.0003], ["Si", 0.9985, 0.9975, 0.0007], ["Si", 0.1613, 0.3291, 0.9976], ["Si", 0.3298, 0.6651, 0.9975], ["Si", 0.3319, 0.1656, 0.0014], ["Si", 0.5002, 0.4988, 0.9991], ["Si", 0.6656, 0.8426, 0.9985], ["Si", 0.4977, 0.9993, 0.0012], ["Si", 0.6645, 0.3319, 0.0017], ["Si", 0.8328, 0.6664, 0.0013], ["Si", 0.8336, 0.1691, 0.0028], ["C", 0.1633, 0.6637, 0.0119], ["C", 0.3315, 0.9988, 0.0141], ["C", 0.165, 0.1662, 0.0134], ["C", 0.3315, 0.4982, 0.0109], ["C", 0.4958, 0.8307, 0.0132], ["C", 0.4979, 0.3328, 0.0138], ["C", 0.6652, 0.6708, 0.0119], ["C", 0.8336, 0.0004, 0.0137], ["C", 0.6638, 0.1658, 0.0149], ["C", 0.8308, 0.4996, 0.0145], ["C", 0.9982, 0.8313, 0.0142], ["C", 0.0017, 0.3345, 0.0143], ["Si", 0.1661, 0.6658, 0.0538], ["Si", 0.333, 0.9996, 0.0548], ["Si", 0.1661, 0.167, 0.0543], ["Si", 0.3328, 0.4996, 0.0534], ["Si", 0.499, 0.8321, 0.0542], ["Si", 0.4994, 0.3332, 0.0547], ["Si", 0.6661, 0.6679, 0.0539], ["Si", 0.8334, 0.9996, 0.0546], ["Si", 0.6659, 0.1666, 0.0552], ["Si", 0.8332, 0.4999, 0.0549], ["Si", 0.9996, 0.8327, 0.0548], ["Si", 0.0011, 0.3339, 0.0546], ["C", 0.1667, 0.5, 0.068], ["C", 0.3333, 0.8333, 0.068], ["C", 0.1667, 1.0, 0.068], ["C", 0.3333, 0.3333, 0.068], ["C", 0.5, 0.6667, 0.068], ["C", 0.5, 0.1667, 0.068], ["C", 0.6667, 0.5, 0.068], ["C", 0.8333, 0.8333, 0.068], ["C", 0.6667, 1.0, 0.068], ["C", 0.8333, 0.3333, 0.068], ["C", 0.0, 0.6667, 0.068], ["C", 0.0, 0.1667, 0.068], ["Si", 0.1667, 0.5, 0.109], ["Si", 0.3333, 0.8333, 0.109], ["Si", 0.1667, 1.0, 0.109], ["Si", 0.3333, 0.3333, 0.109], ["Si", 0.5, 0.6667, 0.109], ["Si", 0.5, 0.1667, 0.109], ["Si", 0.6667, 0.5, 0.109], ["Si", 0.8333, 0.8333, 0.109], ["Si", 0.6667, 1.0, 0.109], ["Si", 0.8333, 0.3333, 0.109], ["Si", 0.0, 0.6667, 0.109], ["Si", 0.0, 0.1667, 0.109], ["C", 0.1667, 0.6667, 0.1227], ["C", 0.3333, 0.0, 0.1227], ["C", 0.1667, 0.1667, 0.1227], ["C", 0.3333, 0.5, 0.1227], ["C", 0.5, 0.8333, 0.1227], ["C", 0.5, 0.3333, 0.1227], ["C", 0.6667, 0.6667, 0.1227], ["C", 0.8333, 0.0, 0.1227], ["C", 0.6667, 0.1667, 0.1227], ["C", 0.8333, 0.5, 0.1227], ["C", 0.0, 0.8333, 0.1227], ["C", 0.0, 0.3333, 0.1227], ["Si", 0.1667, 0.6667, 0.1636], ["Si", 0.3333, 0.0, 0.1636], ["Si", 0.1667, 0.1667, 0.1636], ["Si", 0.3333, 0.5, 0.1636], ["Si", 0.5, 0.8333, 0.1636], ["Si", 0.5, 0.3333, 0.1636], ["Si", 0.6667, 0.6667, 0.1636], ["Si", 0.8333, 0.0, 0.1636], ["Si", 0.6667, 0.1667, 0.1636], ["Si", 0.8333, 0.5, 0.1636], ["Si", 0.0, 0.8333, 0.1636], ["Si", 0.0, 0.3333, 0.1636], ["C", 1.0, 0.5, 0.1771], ["C", 0.1667, 0.8333, 0.1771], ["C", 0.0, 0.0, 0.1771], ["C", 0.1667, 0.3333, 0.1771], ["C", 0.3333, 0.6667, 0.1771], ["C", 0.3333, 0.1667, 0.1771], ["C", 0.5, 0.5, 0.1771], ["C", 0.6667, 0.8333, 0.1771], ["C", 0.5, 1.0, 0.1771], ["C", 0.6667, 0.3333, 0.1771], ["C", 0.8333, 0.6667, 0.1771], ["C", 0.8333, 0.1667, 0.1771], ["Si", 1.0, 0.5, 0.2181], ["Si", 0.1667, 0.8333, 0.2181], ["Si", 0.0, 0.0, 0.2181], ["Si", 0.1667, 0.3333, 0.2181], ["Si", 0.3333, 0.6667, 0.2181], ["Si", 0.3333, 0.1667, 0.2181], ["Si", 0.5, 0.5, 0.2181], ["Si", 0.6667, 0.8333, 0.2181], ["Si", 0.5, 1.0, 0.2181], ["Si", 0.6667, 0.3333, 0.2181], ["Si", 0.8333, 0.6667, 0.2181], ["Si", 0.8333, 0.1667, 0.2181], ["C", 0.1667, 0.6667, 0.2317], ["C", 0.3333, 0.0, 0.2317], ["C", 0.1667, 0.1667, 0.2317], ["C", 0.3333, 0.5, 0.2317], ["C", 0.5, 0.8333, 0.2317], ["C", 0.5, 0.3333, 0.2317], ["C", 0.6667, 0.6667, 0.2317], ["C", 0.8333, 0.0, 0.2317], ["C", 0.6667, 0.1667, 0.2317], ["C", 0.8333, 0.5, 0.2317], ["C", 0.0, 0.8333, 0.2317], ["C", 0.0, 0.3333, 0.2317], ["H", 0.1667, 0.6667, 0.2549], ["H", 0.3333, 0.0, 0.2549], ["H", 0.1667, 0.1667, 0.2549], ["H", 0.3333, 0.5, 0.2549], ["H", 0.5, 0.8333, 0.2549], ["H", 0.5, 0.3333, 0.2549], ["H", 0.6667, 0.6667, 0.2549], ["H", 0.8333, 0.0, 0.2549], ["H", 0.6667, 0.1667, 0.2549], ["H", 0.8333, 0.5, 0.2549], ["H", 0.0, 0.8333, 0.2549], ["H", 0.0, 0.3333, 0.2549], ["Ta", 0.1945, 0.0305, 0.6577], ["O", 0.9792, 0.3326, 0.9172], ["O", 0.3241, 0.665, 0.9616], ["O", 0.2403, 0.8553, 0.7852], ["O", 0.1379, 0.131, 0.9177], ["O", 0.3254, 0.1549, 0.9652], ["O", 0.5003, 0.8732, 0.6869], ["Ta", 0.5326, 0.244, 0.7846], ["O", 0.1278, 0.315, 0.6302], ["Ta", 0.0284, 0.648, 0.7009], ["Ta", 0.1739, 0.0111, 0.9438], ["O", 0.8572, 0.0625, 0.8108], ["O", 0.7755, 0.071, 0.7102], ["O", 0.9856, 0.4276, 0.8548], ["O", 0.6856, 0.4054, 0.8043], ["O", 0.694, 0.9864, 0.762], ["O", 0.9893, 0.132, 0.6738], ["O", 0.5216, 0.492, 0.9635], ["O", 0.9436, 0.9648, 0.7204], ["Ta", 0.5917, 0.907, 0.7239], ["O", 0.3251, 0.1629, 0.6294], ["O", 0.8369, 0.8385, 0.8463], ["O", 0.0353, 0.0003, 0.6297], ["O", 0.3342, 0.9925, 0.6733], ["Si", 0.2936, 0.3528, 0.8014], ["O", 0.1163, 0.2913, 0.8764], ["O", 0.9639, 0.4672, 0.9649], ["Si", 0.6043, 0.969, 0.9441], ["O", 0.6564, 0.8218, 0.6271], ["O", 0.1641, 0.8494, 0.965], ["O", 0.2301, 0.6196, 0.7624], ["O", 0.022, 0.4852, 0.721], ["O", 0.4916, 0.4364, 0.7187], ["O", 0.9979, 0.5185, 0.6264], ["O", 0.4304, 0.8912, 0.7442], ["O", 0.825, 0.2711, 0.82], ["O", 0.5567, 0.1025, 0.8014], ["O", 0.389, 0.1978, 0.7502], ["O", 0.0091, 0.9878, 0.9653], ["Si", 0.8666, 0.4289, 0.6491], ["O", 0.6056, 0.8557, 0.8332], ["O", 0.2888, 0.4779, 0.7173], ["O", 0.2796, 0.6773, 0.8261], ["O", 0.3177, 0.482, 0.9183], ["Si", 0.9062, 0.8231, 0.7015], ["O", 0.1646, 0.6714, 0.9076], ["O", 0.3763, 0.6674, 0.8778], ["O", 0.7407, 0.4884, 0.8597], ["O", 0.9228, 0.33, 0.6656], ["Ta", 0.3612, 0.843, 0.6562], ["Ta", 0.3041, 0.2765, 0.7268], ["O", 0.4935, 0.604, 0.676], ["Ta", 0.686, 0.5204, 0.9413], ["Ta", 0.7599, 0.1587, 0.7819], ["O", 0.6665, 0.8792, 0.9634], ["Ta", 0.1253, 0.7987, 0.8854], ["O", 0.2576, 0.3562, 0.7667], ["O", 0.1869, 0.6962, 0.6766], ["O", 0.517, 0.5073, 0.6278], ["O", 0.2398, 0.9577, 0.9095], ["Ta", 0.7768, 0.6712, 0.8714], ["O", 0.6689, 0.3397, 0.9659], ["O", 0.1559, 0.7772, 0.7311], ["Si", 0.7824, 0.9531, 0.8379], ["O", 0.38, 0.2647, 0.8048], ["O", 0.9934, 0.5881, 0.8024], ["O", 0.2484, 0.1683, 0.6923], ["O", 0.7156, 0.347, 0.6302], ["O", 0.3396, 0.6926, 0.629], ["O", 0.7633, 0.4268, 0.9177], ["O", 0.587, 0.6213, 0.8588], ["O", 0.5008, 0.9982, 0.9659], ["O", 0.4928, 0.9848, 0.6284], ["Si", 0.2652, 0.7864, 0.7552], ["O", 0.5038, 0.8476, 0.92], ["O", 0.6826, 0.2513, 0.7584], ["O", 0.8407, 0.0774, 0.8634], ["O", 0.9911, 0.6814, 0.8505], ["O", 0.6827, 0.627, 0.9097], ["Ta", 0.334, 0.6684, 0.9193], ["O", 0.8437, 0.1439, 0.6267], ["Ta", 0.8222, 0.3088, 0.9393], ["O", 0.1919, 0.8587, 0.63], ["O", 0.9518, 0.7851, 0.8976], ["O", 0.139, 0.2889, 0.8183], ["O", 0.6881, 0.1152, 0.9245], ["O", 0.7703, 0.7869, 0.6811], ["O", 0.5569, 0.7169, 0.7283], ["Ta", 0.4539, 0.6667, 0.8419], ["O", 0.8265, 0.1765, 0.9682], ["O", 0.8675, 0.5317, 0.6745], ["O", 0.3973, 0.5164, 0.8138], ["O", 0.0457, 0.8547, 0.6814], ["O", 0.885, 0.6875, 0.72], ["Ta", 0.9871, 0.2542, 0.8447], ["O", 0.0763, 0.2369, 0.7256], ["O", 0.8096, 0.668, 0.6282], ["O", 0.1487, 0.3158, 0.9622], ["Si", 0.9767, 0.2321, 0.6488], ["Ta", 0.8552, 0.4639, 0.8299], ["Ta", 0.1637, 0.7517, 0.8198], ["O", 0.2363, 0.89, 0.8514], ["Ta", 0.1405, 0.3062, 0.9184], ["O", 0.956, 0.3024, 0.769], ["Ta", 0.6554, 0.6764, 0.6488], ["Si", 0.462, 0.5681, 0.7093], ["O", 0.8298, 0.6569, 0.9649], ["Ta", 0.1184, 0.4276, 0.7463], ["Si", 0.9413, 0.1055, 0.7077]]}, "definitions": "The barrier for holes is the channel's valence edge less the insulator's, and that for electrons is the insulator's conduction edge less the channel's. By our own rule, the glass's valence edge passes over one filled level for every 20 anions, which in oxides usually puts it 0.2 to 0.7 eV under the highest, and with nitrogen can put it further. Its conduction edge passes over up to as many empty levels that are spread over fewer than ten atoms.", "run_times": ["r²SCAN and HSE06 on the channel's crystal (8 atoms): 8 s on 16 vCPUs (Intel Xeon).", "melt, quench and vibrations of the glass with PET-MAD, 6 runs (104 atoms): 1,249 to 1,874 s each on 4 vCPUs (AMD EPYC, Intel Xeon).", "r²SCAN relaxation of the glass in the DFT code, 6 runs (104 atoms): 142 to 403 s each on 16 vCPUs (AMD EPYC, Intel Xeon).", "levels of the glass in the DFT code, once with HSE06 and twice with dielectric-dependent PBE0, 6 runs (104 atoms): 232 to 567 s each on 16 vCPUs (AMD EPYC, Intel Xeon).", "melt and quench of the insulator on the channel with PET-MAD, 10 runs (277 atoms): 1,370 to 3,305 s each on 16 vCPUs (AMD EPYC).", "r²SCAN relaxation of the stack in the DFT code, 10 runs (373 atoms): 238 to 424 s each on 16 vCPUs (AMD EPYC, Intel Xeon)."]}